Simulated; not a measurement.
{"formula": "La3Pt3Ga", "space_group": "C2/m", "property": "plasma frequency and Fermi velocity", "method": {"name": "r²SCAN", "program": "The DFT code and BoltzTraP2 26.3.1", "known_error": "In our tests on 28 metals, its plasma frequencies missed the measured ones by 13% in the median and were mostly too high, most of all in the magnets Fe and FeSn, at 1.7 and 2.6 times the measured."}, "notes": ["BoltzTraP2 interpolated the bands from 4337 irreducible k-points. The sums over the Fermi surface are at 300 K, without spin–orbit coupling. The plasma frequency is Drude's, unscreened. All electrons are taken to have one mean free path λ, which isn't calculated. Correlations that make electrons heavier are left out."], "values": {"plasma_frequency_eV": 2.87, "rms_fermi_velocity_1e5_m_per_s": 3.32, "resistivity_times_mean_free_path_1e-16_ohm_m2": 21.5, "lowest_plasma_frequency_eV": 2.63, "highest_plasma_frequency_eV": 3.15, "resistivity_times_mean_free_path_along_best_axis_1e-16_ohm_m2": 17.8, "resistivity_times_mean_free_path_along_worst_axis_1e-16_ohm_m2": 25.4}, "structure": {"cell": {"a": 11.609, "b": 4.146, "c": 15.014, "beta": 110.95}, "sites": [["La", "4i", 0.0238, 0, 0.3826], ["La", "4i", 0.1021, 0, 0.9237], ["La", "4i", 0.2336, 0, 0.2268], ["Pt", "4i", 0.3645, 0, 0.4528], ["Pt", "4i", 0.3714, 0, 0.9247], ["Pt", "4i", 0.4757, 0, 0.7655], ["Ga", "4i", 0.263, 0, 0.5949]], "relaxed_in": "r²SCAN", "starting_structure": "a calculated one from the Alexandria database"}, "ground_state": {"method": "r²SCAN", "program": "dft", "energy_above_hull_meV_per_atom": 50, "magnetic_order": "none"}, "notes_on_the_results": {"notes": ["The plasma frequency is 3.15 eV along b, 2.79 at 8° from c and 2.63 at 8° from the normal to the bc plane, with a root mean square of 2.87. On their own k-mesh, these sums have 0.69 states per eV and atom at the Fermi level.", "The resistivity times λ is 17.8 × 10⁻¹⁶ Ω m² along b, 22.8 at 3° from c and 25.4 at 3° from the normal to the bc plane, with a harmonic mean of 21.5."]}, "run_times": {"this_property": ["r²SCAN single point with band energies, 14 runs (14 atoms, 144 k-points): from 17 s (bands at 64 k-points) to 2.1 min (bands at 868 k-points) on 16 vCPUs, summing to 14 min.", "BoltzTraP2, band interpolation and Boltzmann transport, 4 runs (14 atoms, 10 bands): from 2 s (64 irreducible k-points) to 11 s (1,573 irreducible k-points) on 4 vCPUs (Intel Xeon), summing to 18 s.", "BoltzTraP2, band interpolation and Boltzmann transport (14 atoms, 10 bands, 4,337 irreducible k-points): 60 s on 32 vCPUs (AMD EPYC).", "Together these used 4.3 vCPU-hours."]}}